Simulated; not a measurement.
{"material": "amorphous Zr₆₂Si₂₆Ti₁₂", "nominal_atomic_percent": {"Si": 26.0, "Ti": 12.0, "Zr": 62.0}, "how_its_cells_were_made": "The learned potential PET-MAD-S 1.6 cooled 6 melts of about 100 atoms (starting temperature 2400 to 2600 K) at 26 to 29 K/ps, with its pressure corrected to DFT's, to 45% of their starting temperature, and then to 300 K in a few ps. VASP, in r²SCAN at one k-point, without spin, then relaxed each glass's atoms and volume at 0 K. So fast a quench leaves more disorder than a real glass has, and the composition may really crystallise or unmix.", "cell": "Number 5 of 6. One cell's values scatter about the glass's.", "atoms_in_the_cell": {"Si": 26, "Ti": 12, "Zr": 62}, "structure": {"method": "A learned potential's quench, relaxed in r²SCAN by VASP.", "cubic_cell_side_angstrom": 12.603, "positions_angstrom": {"Si": [[0.47, 1.14, 5.81], [7.99, 8.55, 5.72], [9.68, 11.12, 12.58], [0.59, 9.89, 6.05], [0.2, 6.0, 4.84], [1.94, 6.39, 2.27], [1.02, 4.71, 6.78], [3.51, 3.6, 6.25], [11.08, 2.14, 0.86], [9.67, 4.17, 3.85], [11.93, 5.01, 11.92], [4.72, 7.36, 12.04], [0.17, 10.72, 10.16], [7.71, 8.7, 9.81], [9.38, 7.12, 0.81], [2.38, 9.92, 11.11], [12.53, 1.59, 9.55], [11.28, 7.26, 8.58], [6.24, 11.47, 0.12], [3.48, 2.46, 10.08], [3.88, 7.26, 7.22], [3.45, 8.2, 3.35], [6.13, 0.78, 5.47], [3.45, 0.29, 8.41], [8.25, 3.84, 11.42], [3.19, 1.32, 3.05]], "Ti": [[3.59, 11.41, 0.3], [8.78, 7.31, 7.97], [11.05, 12.06, 6.23], [7.88, 1.76, 9.77], [8.48, 1.99, 2.62], [11.64, 9.79, 8.07], [3.22, 7.65, 9.88], [5.6, 7.45, 4.87], [4.27, 4.72, 11.79], [5.6, 5.14, 6.62], [10.57, 12.32, 9.0], [8.62, 0.26, 4.46]], "Zr": [[3.38, 9.62, 5.61], [1.46, 3.11, 4.48], [10.8, 5.16, 6.61], [5.14, 9.78, 10.76], [8.21, 5.88, 5.62], [11.56, 0.16, 11.64], [1.98, 5.83, 12.2], [8.02, 11.13, 2.2], [0.67, 11.79, 4.03], [5.38, 0.43, 10.62], [5.98, 8.86, 7.62], [1.15, 2.96, 11.59], [7.84, 9.06, 12.46], [0.52, 10.66, 0.42], [7.29, 5.26, 3.07], [6.37, 3.37, 1.05], [10.54, 2.93, 10.63], [0.8, 12.12, 7.8], [7.03, 6.05, 12.49], [2.64, 8.55, 0.72], [0.48, 7.93, 10.53], [1.82, 2.37, 7.91], [6.4, 10.62, 4.87], [2.97, 5.94, 4.9], [8.05, 2.87, 5.59], [9.65, 4.43, 1.04], [2.98, 11.06, 2.82], [2.86, 3.79, 1.85], [12.52, 4.44, 2.12], [8.81, 10.33, 7.56], [1.1, 7.4, 7.26], [5.38, 2.28, 7.7], [7.94, 11.45, 10.32], [12.56, 4.85, 9.27], [0.99, 1.06, 1.42], [10.55, 6.61, 3.31], [11.09, 2.22, 7.31], [4.69, 6.16, 1.96], [5.1, 3.14, 4.17], [8.36, 0.57, 7.29], [5.73, 0.33, 2.61], [5.9, 6.54, 9.48], [9.79, 10.33, 4.47], [8.39, 4.23, 8.47], [3.13, 4.97, 8.7], [5.75, 11.71, 7.78], [7.91, 8.18, 2.99], [10.89, 8.07, 5.85], [3.39, 0.51, 5.67], [11.21, 1.95, 3.97], [10.68, 9.34, 1.83], [8.36, 1.12, 12.57], [2.06, 0.1, 10.74], [9.73, 6.22, 10.68], [2.73, 10.12, 8.52], [12.17, 7.27, 0.75], [5.88, 3.63, 10.34], [5.4, 9.37, 1.8], [0.7, 8.48, 3.63], [10.75, 12.36, 2.21], [10.37, 9.34, 10.64], [3.85, 1.71, 0.18]]}}, "density": {"method": "The volume that VASP's r²SCAN gave after the learned potential's quench.", "known_error": "Against 31 measured amorphous metals it was 3% high on average, and its root-mean-square error in a change was 9%.", "g_per_cm3": 5.77}, "resistivity": {"method": "Calculated by the Kubo–Greenwood formula, in r²SCAN without spin, by our plane-wave PAW DFT code, at 500 eV on a shifted 3×3×3 mesh. The formula's delta function is broadened to a half-width of 0.1 eV at 1/e of its height. The conductivity is averaged over the axes. The structure is VASP's relaxed one, with no thermal motion, so the temperature enters only by the Fermi function. Spin–orbit coupling, localisation beyond the cell, and a real sample's impurities, voids and surfaces are left out.", "known_error": "It narrowly missed our bar on 93 measured amorphous metals with under 40% of Mn, Fe and Co. It was about 10% low on average, and the root-mean-square error of the logarithm was 26% (32% among films), against 53% for one constant. By a split made afterwards, the 71 that are based on transition metals give 21% against 28%, with 83% of clearly different pairs in the right order, where our bar is 85%. All ten that measure over 300 µΩ cm came out at 0.4 to 0.7 of that. Only one of the 93 held nitrogen, and none was a boride or phosphide of an early transition metal.", "at_300_k_microohm_cm": 188.0, "at_other_broadenings_microohm_cm": {"0.05 eV": 188.0, "0.2 eV": 190.0, "0.4 eV": 186.0}, "notes_on_the_results": {"cautions": ["Among the checked alloys that were calculated at 100 to 200 µΩ cm, one constant did as well as this method (22%), so a small difference from another such alloy may not be real."]}}, "density_of_states": {"method": "Our sums over the same levels, in r²SCAN without spin, by our plane-wave PAW DFT code, each broadened by exp(−x²/s²) with s = 0.15 eV, and counting both spins.", "known_error": "It wasn't checked against measurements. A measured Sommerfeld coefficient is larger than the bare one, by the electrons' coupling to vibrations and spins.", "at_the_fermi_level_per_ev_and_atom": 0.87}, "run_times": ["r²SCAN ground state and Kubo–Greenwood sums in our DFT code (100 atoms): 271 s on 16 vCPUs (AMD EPYC)."]}